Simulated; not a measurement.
{"formula": "BiP5O14", "space_group": "Pnma", "property": "electric field gradients and quadrupole couplings", "method": {"name": "r²SCAN", "program": "dft", "known_error": "In our tests on 74 crystals, 83 quadrupole couplings of various elements lay typically 10% from the measured ones, and within 25% four times in five, though small ones can be far off."}, "notes": ["The gradients are for atoms at rest. Vzz is the tensor's principal value of largest size. A coupling is the size of eQVzz/h, for the isotope's tabulated quadrupole moment Q (Stone, IAEA, INDC(NDS)-0833, 2021, and for Bi arXiv:2503.19488). A site's number counts its element's sites in the structure's order. The gradients are calculated with harder PAW data than usual, which can change the gradients at elements other than Bi by about a tenth.", "Spin–orbit coupling is left out, which can move the gradients at and beside Bi. In our tests it moved some heavy elements' by next to nothing, and Bi's in Bi₂Se₃ by over half.", "The remaining notes are on the crystal's structure and ground state.", "With spin–orbit coupling a gap in r²SCAN is usually too narrow, so it needn't be nearer the real one than the gap without."], "caution": "The crystal's structure or ground state is in some doubt; see the notes after the results.", "values": {"sites": {"Bi": {"Vzz_1e21_V_per_m2": 14.0, "asymmetry": 0.15, "Vzz_axis": "along c", "isotope": "209Bi", "quadrupole_coupling_size_MHz": 143, "highest_NQR_line_MHz": 23.8}, "P1": {"Vzz_1e21_V_per_m2": -9.45, "asymmetry": 0.44}, "P2": {"Vzz_1e21_V_per_m2": -5.78, "asymmetry": 0.19}, "P3": {"Vzz_1e21_V_per_m2": -9.15, "asymmetry": 0.56}, "O1": {"Vzz_1e21_V_per_m2": 8.61, "asymmetry": 0.29, "isotope": "17O", "quadrupole_coupling_size_MHz": 5.33, "highest_NQR_line_MHz": 1.57}, "O2": {"Vzz_1e21_V_per_m2": 9.36, "asymmetry": 0.07, "isotope": "17O", "quadrupole_coupling_size_MHz": 5.8, "highest_NQR_line_MHz": 1.74}, "O3": {"Vzz_1e21_V_per_m2": 8.73, "asymmetry": 0.08, "isotope": "17O", "quadrupole_coupling_size_MHz": 5.41, "highest_NQR_line_MHz": 1.62}, "O4": {"Vzz_1e21_V_per_m2": 13.5, "asymmetry": 0.37, "isotope": "17O", "quadrupole_coupling_size_MHz": 8.38, "highest_NQR_line_MHz": 2.45}, "O5": {"Vzz_1e21_V_per_m2": 14.2, "asymmetry": 0.27, "isotope": "17O", "quadrupole_coupling_size_MHz": 8.8, "highest_NQR_line_MHz": 2.6}, "O6": {"Vzz_1e21_V_per_m2": 9.63, "asymmetry": 0.09, "isotope": "17O", "quadrupole_coupling_size_MHz": 5.96, "highest_NQR_line_MHz": 1.79}, "O7": {"Vzz_1e21_V_per_m2": 13.6, "asymmetry": 0.36, "isotope": "17O", "quadrupole_coupling_size_MHz": 8.42, "highest_NQR_line_MHz": 2.46}, "O8": {"Vzz_1e21_V_per_m2": 8.89, "asymmetry": 0.16, "isotope": "17O", "quadrupole_coupling_size_MHz": 5.5, "highest_NQR_line_MHz": 1.64}}}, "structure": {"cell": {"a": 8.769, "b": 12.963, "c": 9.127}, "sites": [["Bi", "4c", 0.0227, 0.25, 0.0641], ["P", "4c", 0.4315, 0.25, 0.0036], ["P", "8d", 0.0082, 0.5835, 0.2976], ["P", "8d", 0.2438, 0.5634, 0.7714], ["O", "4c", 0.2745, 0.25, 0.9426], ["O", "4c", 0.4645, 0.25, 0.1619], ["O", "8d", 0.007, 0.634, 0.1546], ["O", "8d", 0.0258, 0.1544, 0.5673], ["O", "8d", 0.114, 0.5031, 0.6793], ["O", "8d", 0.1571, 0.111, 0.1585], ["O", "8d", 0.1635, 0.5317, 0.3434], ["O", "8d", 0.1763, 0.623, 0.8926]], "relaxed_in": "r²SCAN", "starting_structure": "a calculated one from the Materials Project"}, "ground_state": {"method": "r²SCAN", "program": "dft", "energy_above_hull_meV_per_atom": 0, "magnetic_order": "none"}, "notes_on_the_results": {"notes": ["Among the atoms of Bi, Vzz lies along 2 different directions.", "By Löwdin's projections, Bi's p orbital along the axis of Vzz holds 0.40 electrons, and the two across it 0.43 each on average. These counts move charge from anions to cations, so they compare only between sites with like neighbours, and to about 0.03 electron. In our tests an imbalance of under 0.2 electron followed the gradient poorly.", "The remaining notes are on the crystal's structure and ground state.", "The ground state's band edges weren't searched for again with spin–orbit coupling, so its gap with that may be too wide.", "Without spin–orbit coupling, a wide gap in r²SCAN of an oxide of Bi is typically within about 10% of the measured edge of absorption."]}, "run_times": {"this_property": ["r²SCAN single point with electric field gradients (80 atoms, 36 k-points, 800 eV cutoff): 1.8 min on 16 vCPUs (Intel Xeon).", "r²SCAN single point (80 atoms, 36 k-points): 58 s on 16 vCPUs (AMD EPYC).", "Together these used 43 vCPU-minutes."]}}